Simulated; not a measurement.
{"formula": "TiCoP", "space_group": "Pnma", "property": "orbital make-up of the electronic states", "method": {"name": "r²SCAN, with Löwdin's projections of the states", "program": "our DFT code", "known_error": "In our tests on 61 crystals, our DFT code and VASP agreed within 0.05 eV on a centre and 1 point on a share nine times in ten, but another choice of orbitals often changes a share by 10 to 60% of itself, and typically moves a centre by 0.1 eV, or by 0.3 for an early metal's d and 0.7 for a metal's p."}, "notes": ["Our DFT code projects the states on free atoms' orbitals, made orthogonal by Löwdin's method, and our own script averages over energy, so counts and shares are approximate.", "A shell's centre is the mean energy of the middle 80% of its filled states, over all its element's atoms, and its marks are the means around their 10% and 90% points. Its count includes its share of the bonds, so a formally empty shell has one too.", "Energies are from the Fermi level, and states are counted down to −12 eV, or −17 for Ti 3d and P 3p. A shell may have gaps between its marks, so its centre is a mean and needn't be a level. Weight in a distant band can pull a mark far out, and the centre too.", "Densities of states are of both spins, and are converged to about 5%, except beside narrow peaks and in dips. Those at the Fermi level are averaged over about 0.1 eV, so beside a steep edge they take in its tail.", "The rest of the states lies in shells that aren't named, such as most elements' outer s, or in no orbital, as between the atoms. Most metals' empty p shells aren't projected on, so their neighbours' counts and shares take in part of that weight."], "values": {"filled_shells": {"Ti 3d": {"electrons_per_atom": 3.1, "centre_eV": -2.51, "lower_mark_eV": -6.8, "upper_mark_eV": -0.5}, "Co 3d": {"electrons_per_atom": 8.0, "centre_eV": -2.23, "lower_mark_eV": -4.8, "upper_mark_eV": -0.8}, "P 3p": {"electrons_per_atom": 3.8, "centre_eV": -5.27, "lower_mark_eV": -7.1, "upper_mark_eV": -2.8}}, "states_at_the_fermi_level_per_eV_per_atom": 0.17, "mean_states_per_eV_per_atom_in_ranges_from_the_fermi_level": {"−1.5 to 0 eV": 0.87, "−0.3 to 0 eV": 0.47, "0 to 0.3 eV": 0.14, "0 to 1.5 eV": 0.68}, "shares_at_the_fermi_level_percent": {"Co 3d": 53, "Ti 3d": 38, "P 3p": 5, "the rest": 3}, "states_at_the_fermi_level_per_eV_per_atom_of_its_element": {"Ti 3d": 0.2, "Co 3d": 0.27, "P 3p": 0.028}}, "structure": {"cell": {"a": 6.001, "b": 3.532, "c": 6.789}, "sites": [["Ti", "4c", 0.0234, 0.25, 0.1791], ["Co", "4c", 0.1388, 0.25, 0.5627], ["P", "4c", 0.2678, 0.25, 0.8795]], "relaxed_in": "r²SCAN", "starting_structure": "a calculated one from the Materials Project"}, "ground_state": {"method": "r²SCAN", "program": "our DFT code", "energy_above_hull_meV_per_atom": 0, "magnetic_order": "none"}, "notes_on_the_results": {"notes": ["Within 1.5 eV of the Fermi level the density of states, per eV and atom and averaged over about 0.1 eV, is highest (1.62) at −1.45 eV. It stays above half of that from −1.68 to −0.98 eV. Within 1.5 eV of the Fermi level it is lowest (0.12) at +0.10 eV."]}, "run_times": {"this_property": ["Our DFT code, r²SCAN single point with density of states (12 atoms, 360 k-points, 2,090-point k-mesh for the density of states): 29 s on 16 vCPUs (AMD EPYC)."]}}